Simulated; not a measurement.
{"formula": "YGaI", "space_group": "P-3m1", "property": "Seebeck coefficient against doping and temperature", "of": {"carriers": "holes"}, "method": {"name": "Boltzmann equation at a constant relaxation time, on r²SCAN's bands with spin–orbit coupling and without rVV10", "program": "The DFT code and BoltzTraP2 26.3.1", "known_error": "In our tests on six undoped semimetals at 300 K, it had the wrong sign in four, and missed the measured coefficients by 9 to 177 μV/K. In later tests with the DFT code on ScAs and WSi₂, whose bands overlap by over 1 eV, it had the right signs, and missed their small coefficients by up to 7 μV/K. Our only test on a doped crystal whose bands overlap by over 0.1 eV in r²SCAN was Cu₃SbSe₄, which is really a semiconductor, and there it missed measured coefficients by up to 340 μV/K. Our checks add no k-points between the lines that a note describes, so a value can occasionally be off by several times what they show, above all where many bands cross near an edge, as in a supercell."}, "notes": ["Each mass is that of one parabolic band with as many holes and the same conductivity or Seebeck coefficient. Those are of the holes alone, and count the undoped crystal's own among them.", "The values without an axis are for grains of all orientations side by side.", "While one sign of carrier conducts, the coefficient depends on how the relaxation time changes with energy, and not on its length. The second set of values has scattering in proportion to the density of states, which in doped crystals missed measurements by more, nearly always falling short, and sometimes had the wrong sign. Among undoped semimetals it had the measured sign in CoSi, NbP, NbAs, TaAs and ScAs, but on r²SCAN's bands not in Fe₂VAl.", "Doping only moves the Fermi level in the static crystal's bands, which is crude at 10²¹ per cm³. Phonon drag and polarons are left out, and whether the crystal can be so doped or so heated isn't calculated."], "caution": "Some of these results are doubtful; see the notes after them.", "structure": {"cell": {"a": 4.158, "c": 11.46}, "sites": [["Y", "2c", 0, 0, 0.1756], ["Ga", "2d", "1/3", "2/3", 0.0286], ["I", "2d", "1/3", "2/3", 0.6499]], "relaxed_in": "r²SCAN+rVV10", "starting_structure": "a calculated one from the Materials Project"}, "values": {"net_doping_per_cm3": [1e+18, 1e+19, 1e+20, 1e+21], "seebeck_coefficient_microvolt_per_K": {"300 K": [-45, -45, -47, 9], "600 K": [-66, -66, -66, -9], "900 K": [-75, -75, -74, -23]}, "seebeck_coefficient_with_scattering_by_density_of_states_microvolt_per_K": {"300 K": [-54, -54, -55, 21], "600 K": [-74, -74, -72, 2], "900 K": [-83, -83, -81, -23]}, "seebeck_coefficient_by_axis_microvolt_per_K": {"a": {"300 K": [-52, -52, -54, 18], "600 K": [-73, -73, -72, -2], "900 K": [-80, -80, -79, -19]}, "c": {"300 K": [14, 14, 7, -81], "600 K": [12, 11, 2, -89], "900 K": [9, 9, 1, -80]}}, "conductivity_over_relaxation_time_1e18_per_ohm_m_s": {"300 K": [32, 32, 30, 18], "600 K": [35, 34, 32, 22], "900 K": [38, 38, 36, 26]}, "conductivity_over_relaxation_time_by_axis_1e18_per_ohm_m_s": {"a": {"300 K": [43, 43, 39, 25], "600 K": [48, 47, 44, 30], "900 K": [54, 54, 51, 36]}, "c": {"300 K": [10, 10, 10, 5.0], "600 K": [8.3, 8.3, 8.4, 5.2], "900 K": [6.8, 6.8, 6.9, 5.0]}}, "undoped_seebeck_coefficient_microvolt_per_K": {"300 K": -45, "600 K": -66, "900 K": -75}, "undoped_seebeck_coefficient_with_scattering_by_density_of_states_microvolt_per_K": {"300 K": -54, "600 K": -74, "900 K": -83}, "undoped_seebeck_coefficient_by_axis_microvolt_per_K": {"a": {"300 K": -52, "600 K": -73, "900 K": -80}, "c": {"300 K": 14, "600 K": 12, "900 K": 10}}, "undoped_conductivity_over_relaxation_time_1e18_per_ohm_m_s": {"300 K": 32, "600 K": 35, "900 K": 38}, "undoped_conductivity_over_relaxation_time_by_axis_1e18_per_ohm_m_s": {"a": {"300 K": 43, "600 K": 48, "900 K": 54}, "c": {"300 K": 10, "600 K": 8.3, "900 K": 6.8}}, "undoped_carriers_of_each_sign_per_cm3": {"300 K": 3.6e+20, "600 K": 4.1e+20, "900 K": 4.9e+20}, "fermi_level_below_the_valence_band_top_eV": {"300 K": [0.27, 0.27, 0.28, 0.4], "600 K": [0.26, 0.27, 0.28, 0.41], "900 K": [0.26, 0.27, 0.28, 0.41]}, "conductivity_mass_in_electron_masses": {"300 K": [0.97, 0.98, 1.0, 1.6], "600 K": [1.1, 1.1, 1.2, 1.7], "900 K": [1.3, 1.3, 1.3, 1.7]}, "seebeck_mass_in_electron_masses": {"300 K": [0.66, 0.66, 0.66, 0.78], "600 K": [0.69, 0.69, 0.7, 0.82], "900 K": [0.75, 0.75, 0.76, 0.87]}, "highest_power_factor_over_relaxation_time_1e10_W_per_m_K2_s": {"300 K": 0.13}, "doping_at_that_power_factor_per_cm3": {"300 K": 1e+21}, "seebeck_coefficient_at_that_power_factor_microvolt_per_K": {"300 K": 9}, "overlap_of_these_bands_eV": 0.34}, "ground_state": {"method": "r²SCAN+rVV10", "program": "dft", "energy_above_hull_meV_per_atom": 0, "magnetic_order": "none"}, "notes_on_the_results": {"notes": ["The undoped crystal's own electrons and holes change the coefficient by 10 μV/K or more up to 10²¹ per cm³ at 300 K, up to 10²¹ at 600 K and up to 10²¹ at 900 K, and the second set's often at heavier doping and lower temperature too. Those values, of which some even have their sign reversed, hang on the overlap, and on giving electrons and holes the same relaxation time. r²SCAN can close a real gap. HSE06 gives these bands no gap.", "The bands have an overlap of 0.34 eV, against an overlap of 0.33 eV without spin–orbit coupling. A narrow gap or an overlap can change much with the method, and these results with it.", "Within 0.3 eV of their top, the valence bands have maxima at A (one valley). Valleys with a barrier of under 15 meV between them count as one. Where two bands cross, the interpolation can make the crossing look like a valley.", "The sums count the calculated bands' states within 1.2 eV of the band edges, with BoltzTraP2's limit on the Fermi function's argument (fd._FD_XMAX) set to 60. For the second set, our script finds the mean squared velocity at each energy in bins of 0.005 meV, on up to eight randomly shifted k-meshes.", "BoltzTraP2 interpolated the bands from 570 k-points that symmetry leaves distinct, and misses further points near the edges by about 1 meV. The crystal's lattice planes lie up to 11.5 Å apart, so each k-point near a band edge was put on a line of 12 across the zone, at right angles to those planes. As a check, the sums were repeated with lines of half as many, and with a Fourier series that is smoother from one line to the next, and on a coarser mesh of the interpolated bands, each time with other random shifts. That changes the given tables of Seebeck coefficients and conductivities by 1% or less, with a coefficient's size taken as at least 86 μV/K and at most 500.", "If the real crystal has a gap, even HSE06 may leave it too narrow or closed, since the structure was relaxed without one, which can move the bonds that set it.", "The undoped values hang on the overlap, and the coefficient above all on the assumption that electrons and holes have the same relaxation time.", "The highest power factor is sought among the dopings of 10¹⁷ to 10²¹ per cm³ that give the coefficient the carriers' own sign, and leave the Fermi level within 0.5 eV of the overlap. At 300 K it is still rising at one of those limits. At 600 and 900 K there is no such doping. At 300 K its coefficient is under 100 μV/K in size, so the carriers' own conduction of heat would leave a poor thermoelectric."]}, "run_times": {"this_property": ["r²SCAN single point, 2 runs (6 atoms): 6 s (72 k-points) and 14 s (576 k-points) on 4 vCPUs (AMD EPYC).", "r²SCAN single point with band energies, 2 runs (6 atoms, 400 k-points): 11 s (bands at 27 k-points) and 18 s (bands at 166 k-points) on 4 vCPUs (AMD EPYC).", "r²SCAN single point with band energies (6 atoms, 400 k-points, bands at 505 k-points): 10 s on 16 vCPUs (AMD EPYC).", "r²SCAN+SOC single point with band energies, 3 runs (6 atoms, 400 k-points): from 13 s (bands at 31 k-points) to 25 s (bands at 256 k-points) on 16 vCPUs (AMD EPYC), summing to 63 s.", "r²SCAN+SOC single point with band energies (6 atoms, 400 k-points, bands at 180 k-points): 4.6 min on 4 vCPUs (Intel Xeon).", "BoltzTraP2, band interpolation and Boltzmann transport, 4 runs (6 atoms, 6 bands): from 8 s (462 irreducible k-points) to 24 s (570 irreducible k-points) on 4 vCPUs (AMD EPYC), summing to 50 s.", "BoltzTraP2, band interpolation and search for valleys (6 atoms, 6 bands, 396 irreducible k-points): 3 s on 4 vCPUs (AMD EPYC).", "Together these used 45 vCPU-minutes."]}}